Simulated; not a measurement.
{"formula": "La5AsS5", "space_group": "C2/m", "property": "orbital make-up of the electronic states", "method": {"name": "r²SCAN+rVV10, with Löwdin's projections of the states", "program": "our DFT code", "known_error": "In our tests on 61 crystals, our DFT code and VASP agreed within 0.05 eV on a centre and 1 point on a share nine times in ten, but another choice of orbitals often changes a share by 10 to 60% of itself, and typically moves a centre by 0.1 eV, or by 0.3 for an early metal's d and 0.7 for a metal's p."}, "notes": ["Our DFT code projects the states on free atoms' orbitals, made orthogonal by Löwdin's method, and our own script averages over energy, so counts and shares are approximate.", "A shell's centre is the mean energy of the middle 80% of its filled states, over all its element's atoms, and its marks are the means around their 10% and 90% points. Its count includes its share of the bonds, so a formally empty shell has one too.", "Energies are from the Fermi level, and states are counted down to −12 eV, or −17 for La 5d, As 4s, As 4p and S 3p. A shell may have gaps between its marks, so its centre is a mean and needn't be a level. Weight in a distant band can pull a mark far out, and the centre too.", "Densities of states are of both spins, and are converged to about 5%, except beside narrow peaks and in dips. Those at the Fermi level are averaged over about 0.1 eV, so beside a steep edge they take in its tail.", "The rest of the states lies in shells that aren't named, such as most elements' outer s, or in no orbital, as between the atoms. Most metals' empty p shells aren't projected on, so their neighbours' counts and shares take in part of that weight.", "The d shell of La is wide enough to take in part of the neighbours' states, so its weight in the filled states and at the Fermi level can be too high.", "The f shell of La is empty in the free atom, so its count is mixed in from other states, and its weight in the filled states and at the Fermi level depends much on the projection."], "values": {"filled_shells": {"La 5d": {"electrons_per_atom": 1.9, "centre_eV": null, "lower_mark_eV": null, "upper_mark_eV": -0.4}, "La 4f": {"electrons_per_atom": 0.2, "centre_eV": -2.91, "lower_mark_eV": -4.3, "upper_mark_eV": -0.5}, "As 4s": {"electrons_per_atom": 1.4, "centre_eV": -10.65, "lower_mark_eV": -10.9, "upper_mark_eV": -10.3}, "As 4p": {"electrons_per_atom": 3.7, "centre_eV": -2.7, "lower_mark_eV": -3.8, "upper_mark_eV": -2.2}, "S 3p": {"electrons_per_atom": 4.6, "centre_eV": -3.88, "lower_mark_eV": -4.7, "upper_mark_eV": -2.9}}, "states_at_the_fermi_level_per_eV_per_atom": 0.33, "mean_states_per_eV_per_atom_in_ranges_from_the_fermi_level": {"−1.5 to 0 eV": 0.12, "−0.3 to 0 eV": 0.29, "0 to 0.3 eV": 0.38, "0 to 1.5 eV": 0.72}, "shares_at_the_fermi_level_percent": {"La 5d": 77, "La 4f": 12, "S 3p": 5, "As 4p": 2, "the rest": 4}, "states_at_the_fermi_level_per_eV_per_atom_of_its_element": {"La 5d": 0.56, "La 4f": 0.083, "As 4s": 0.001, "As 4p": 0.061, "S 3p": 0.039}}, "structure": {"cell": {"a": 13.266, "b": 5.9, "c": 8.397, "beta": 108.39}, "sites": [["La", "2a", 0, 0, 0], ["La", "4i", 0.3341, 0, 0.6613], ["La", "4i", 0.339, 0, 0.1773], ["As", "2b", 0, 0.5, 0], ["S", "2d", 0, 0.5, 0.5], ["S", "4i", 0.1698, 0, 0.3306], ["S", "4i", 0.1739, 0, 0.8447]], "relaxed_in": "r²SCAN+rVV10", "starting_structure": "a calculated one from the Alexandria database"}, "ground_state": {"method": "r²SCAN+rVV10", "program": "our DFT code", "energy_above_hull_meV_per_atom": 70, "magnetic_order": "none"}, "notes_on_the_results": {"notes": ["Part of La 5d lies far down, among the s bands, which pull its lower mark down to −10.3 eV, and can pull its centre too, which comes out at −3.75 eV, so neither is given as a value.", "Within 1.5 eV of the Fermi level the density of states, per eV and atom and averaged over about 0.1 eV, is highest (1.64) at the upper end of that range. Unaveraged, it is under 0.002, as in a gap or a very light band, from about −1.79 to −0.94 eV."]}, "run_times": {"this_property": ["Our DFT code, r²SCAN+rVV10 single point with density of states (11 atoms, 245 k-points, 1,296-point k-mesh for the density of states): 52 s on 16 vCPUs (AMD EPYC)."]}}